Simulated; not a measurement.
{"formula": "LaFeTeO6", "space_group": "P-31c", "property": "lattice thermal conductivity", "of": {"temperature_K": 300}, "method": {"name": "the phonons' Boltzmann equation with three-phonon, four-phonon and isotope scattering but none by spins, and wave-like tunnelling between branches, on forces from r²SCAN+U", "program": "The DFT code, phono3py 4.13 and FourPhonon 1.3, with our own scripts for the force constants", "known_error": "In our test of r²SCAN near 300 K on 44 crystals that are bonded in three dimensions, it lay typically 13% above single crystals' measured values and 50% above polycrystals', and one in ten was off by a factor of 2. None of those was a metal or a magnet, or held hydrogen."}, "notes": ["The crystal is taken as perfectly ordered, and any mixing of its elements on one kind of site, as in a solid solution, would usually lower the conductivity, and greatly if their masses differ widely.", "The conductivity is a mean over directions, for the perfect lattice as it is at 0 K, whether or not that survives to this temperature.", "The force constants were fitted to the forces in 40 randomly displaced supercells, with Born charges found by perturbation theory with PBEsol+U, on the crystal as relaxed in that, with a U of 3.5 eV on Fe.", "The strongest bonds set the cubic forces' share, which says little of a loosely held atom.", "The carriers' medians are weighted by the heat that each mode carries, and that of the free path needn't be the product of the other two. These medians follow whichever modes still carry the heat, so more scattering can raise them.", "Branches are counted from the lowest at each wavevector.", "The phonons' mesh has 405 wavevectors, and a listed mode's share of the heat is that of all its equivalent wavevectors together. The modes nearest Γ also stand for the longer waves that the mesh misses, so their shares, and those of the lowest frequencies, depend on the mesh.", "Tunnelling between branches is in the conductivity, and is left out of the shares of the heat and of the medians.", "The heat capacity and the diffusivity too are the vibrations' alone.", "Wavevectors q are in the reciprocal axes of the conventional cell.", "The values leave out spin–orbit coupling.", "The remaining notes are on the crystal's structure and ground state.", "In our tests on oxides, the gap in r²SCAN with a U missed measured ones by 0.5 eV on average, and was about as often too wide as too narrow.", "r²SCAN+U can choose the wrong magnetic order, or give one to a crystal that really has none."], "caution": "Some of these results are doubtful; see the notes after them.", "structure": {"cell": {"a": 5.22, "c": 10.386}, "sites": [["La", "2b", 0, 0, 0], ["Fe", "2c", "1/3", "2/3", 0.25], ["Te", "2d", "2/3", "1/3", 0.25], ["O", "12i", 0.0144, 0.379, 0.645]], "relaxed_in": "r²SCAN+U (U = 2.5 eV on Fe)", "starting_structure": "a calculated one from the Materials Project"}, "values": {"conductivity_W_per_m_K": 6.0, "conductivity_by_axis_W_per_m_K": {"a": 6.3, "b": 6.3, "c": 5.3}, "isotopically_pure_conductivity_W_per_m_K": 6.0, "conductivity_in_100_nm_grains_W_per_m_K": 4.4, "conductivity_by_axis_within_one_100_nm_grain_W_per_m_K": {"a": 4.7, "b": 4.7, "c": 3.8}, "frequency_below_which_heat_is_carried_in_100_nm_grains_cm-1": {"50%": 77, "90%": 281}, "percent_of_heat_by_the_lowest_three_branches_in_100_nm_grains": 50, "lattice_thermal_diffusivity_mm2_per_s": 2.6, "isochoric_heat_capacity_MJ_per_m3_K": 2.31, "heat_carriers": {"median_free_path_nm": 22, "median_speed_km_per_s": 2.7, "median_lifetime_ps": 8.0, "percent_of_heat_capacity_that_carries_half_the_heat": 1.8}, "frequency_below_which_heat_is_carried_cm-1": {"50%": 63, "90%": 213}, "percent_of_heat_by_frequency_cm-1": {"0 to 50": 26, "50 to 100": 49, "100 to 150": 10, "150 to 200": 4, "200 to 250": 2, "250 to 300": 4, "300 to 350": 2, "over 350": 3}, "percent_of_heat_by_branch": {"1": 18, "2": 20, "3": 22, "4": 7, "5": 7, "6": 5, "7 to 54": 21}, "modes_that_carry_the_most_heat": [{"branch": 3, "at": "q = (1/9, 0, 0)", "equivalent_wavevectors": 6, "frequency_cm-1": 53, "speed_km_per_s": 6.2, "lifetime_ps": 23, "percent_of_heat": 7.6}, {"branch": 2, "at": "q = (1/9, 0, 1/5)", "equivalent_wavevectors": 12, "frequency_cm-1": 32, "speed_km_per_s": 3.4, "lifetime_ps": 34, "percent_of_heat": 5.6}, {"branch": 1, "at": "q = (1/9, 0, 1/5)", "equivalent_wavevectors": 12, "frequency_cm-1": 32, "speed_km_per_s": 3.6, "lifetime_ps": 26, "percent_of_heat": 4.8}, {"branch": 3, "at": "q = (1/9, 0, 1/5)", "equivalent_wavevectors": 12, "frequency_cm-1": 63, "speed_km_per_s": 5.8, "lifetime_ps": 9.9, "percent_of_heat": 4.5}, {"branch": 3, "at": "q = (0, 0, 1/5)", "equivalent_wavevectors": 2, "frequency_cm-1": 35, "speed_km_per_s": 5.4, "lifetime_ps": 54, "percent_of_heat": 3.7}, {"branch": 2, "at": "q = (1/9, 0, 0)", "equivalent_wavevectors": 6, "frequency_cm-1": 31, "speed_km_per_s": 3.8, "lifetime_ps": 19, "percent_of_heat": 2.4}, {"branch": 5, "at": "q = (1/9, 0, 2/5)", "equivalent_wavevectors": 12, "frequency_cm-1": 82, "speed_km_per_s": 4.6, "lifetime_ps": 6.9, "percent_of_heat": 1.6}, {"branch": 2, "at": "q = (1/9, 0, 2/5)", "equivalent_wavevectors": 12, "frequency_cm-1": 51, "speed_km_per_s": 3.4, "lifetime_ps": 12, "percent_of_heat": 1.4}], "heat_capacity_weighted_anharmonic_linewidth_percent_of_frequency": 1.5, "cubic_forces_at_classical_thermal_displacements_percent_of_harmonic": 14, "four_phonon_percent_of_heat_carrying_phonons_scattering": 4, "tunnelling_percent_of_conductivity": 6}, "ground_state": {"method": "r²SCAN+U", "program": "dft", "energy_above_hull_meV_per_atom": 0, "magnetic_order": "antiferromagnetic"}, "notes_on_the_results": {"notes": ["The forces are those of the antiferromagnetic state that was calculated, at 0 K. Its spins then have less symmetry than the crystal, so the fit averages the force constants over their domains, and misses the harmonic forces by 0.9%. Heat that the spins carry is left out, and so is their scattering of phonons. That scattering would lower the lattice's part, above all where the spins are disordered. In our test at 300 K, MnF₂, MnO and MnTe, and NiO and Fe₂O₃ with a U, came out at 0.7 to 1.4 times their measured conductivities, but Cr₂O₃ at 3.4 times.", "The conductivity would be 4% higher without four-phonon scattering, and unchanged in the relaxation-time approximation.", "Our own correction for the longest sound waves, which phono3py's mesh samples poorly, gives 12% of the conductivity.", "The grains' walls are taken to scatter every phonon. The conductivity in grains includes 0.36 W/(m K) of tunnelling, which was calculated again with the walls' scattering added to the modes' widths. The values by axis within one grain include tunnelling.", "Tunnelling isn't calculated again for the mean values without four-phonon scattering and with one isotope of each element, but is held at 0.37 W/(m K).", "By the fitted force constants, the lowest optical mode at Γ is 85 cm⁻¹, moving the atoms mostly perpendicular to c, with 46% of its kinetic energy on Te, 34% on O and 20% on Fe; and the lowest mode of the waves that double the cell, at M, is 26 cm⁻¹, moving the atoms mostly perpendicular to c, with 58% of its kinetic energy on La, 17% on O and 15% on Te. Under 40 cm⁻¹ the fit can be off by tens of cm⁻¹, and can hide a weak instability. A mode can be low because its atoms are heavy, so these shares needn't show which atom is held most loosely.", "A separate calculation of its harmonic spectrum, by frozen waves, found no imaginary mode at its own wavevectors."]}, "run_times": {"this_property": ["Drawing of randomly displaced supercells: 2 s on 4 vCPUs (AMD EPYC).", "r²SCAN+U single point, 44 runs (spin-polarised): from 20 s (108 atoms, 3 k-points) to 1.8 min (180 atoms, 4 k-points) on 16 vCPUs (AMD EPYC), summing to 39 min.", "PBEsol+U single point (36 atoms, 24 k-points, spin-polarised): 32 s on 4 vCPUs (AMD EPYC).", "PBEsol+U single point (36 atoms, 90 k-points, spin-polarised): 21 s on 16 vCPUs (AMD EPYC).", "PBEsol+U relaxation (36 atoms, 24 k-points, spin-polarised, 6 steps): 24 s on 16 vCPUs (AMD EPYC).", "PBEsol+U single point with band energies, 3 runs (36 atoms, 90 k-points, spin-polarised): from 29 s (bands at 10 k-points) to 54 s (bands at 75 k-points) on 16 vCPUs (AMD EPYC), summing to 2.1 min.", "PBEsol+U DFPT permittivity and Born charges with their ground state (36 atoms, 45 k-points, further k-points of its own for the field's response, spin-polarised): 2.3 min on 16 vCPUs (AMD EPYC).", "phono3py and FourPhonon, phonon Boltzmann transport with three-phonon scattering and randomly sampled four-phonon processes, after a fit of force constants to given forces (18 atoms, 405 three-phonon q-points): 3.9 min on 16 vCPUs (AMD EPYC).", "Together these used 13 vCPU-hours."]}}